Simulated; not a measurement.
{"material": "amorphous Hf₆₀Y₄₀ oxide", "family": "amorphous high-κ oxides", "design": {"base": "Hf", "second": "Y", "second_percent": 40, "third": null, "third_percent": 0, "fourth": null, "fourth_percent": 0, "nitrogen": 0}, "nominal_atomic_percent": {"Hf": 21.43, "O": 64.29, "Y": 14.29}, "method": "One cell of this glass, which learned potentials quenched from the melt and DFT then relaxed. One cell's values scatter about the glass's. Springs kept the hot anions from pairing. So fast a quench leaves more disorder than a real glass has, and the composition may really crystallise or unmix. VASP then calculated the cells in r²SCAN+rVV10 at one k-point, without spin. A cell counts as relaxed if no force is over 0.15 eV/Å. A learned potential proposes how the ions follow a strain or a field, and directions in which it slides are pinned. That can leave one cell's modulus a fifth too high. The moduli are Voigt's averages, an upper bound. Neighbours are counted within 1.32 times the cation's usual distance to its three nearest anions, and their means are over the cations. The mean bond length averages each kind of bond's median. The formation energy is from the elements' crystals and molecules, whose runs had their own cutoff and k-meshes, with no correction. The electrons' responses are plain r²SCAN's. The spectrum is of independent electrons on a finer mesh, with the empty bands raised by HSE06's shift. Tauc's line is fitted where α is 30,000 to 200,000 per cm, and no gap is given where it ends well below the cells' lowest transitions. The index is at 633 nm, from ε∞ in a finite field, with that spectrum's dispersion.", "check_against_measurements": {"summary": "Against measurements on dense films and bulk glasses of oxides and oxynitrides, this method's mean error, and its root-mean-square error in a change, were: density 1% low and 5% (45 cases); Young's modulus 18% low and 21% (29 cases); index 1% high and 3% (34 cases); dielectric constant κ 3% low and 37% (76 cases); Tauc gap 13% low and 23% (31 cases, and 1 with no value). Over amorphous materials of all sorts, they were 1% high and 2% for 50 bond lengths, and 1% high and 13% for 53 coordination numbers. No formation energy or thermal conductivity was compared.", "properties": {"density": {"bar": "met", "least_change_taken_as_resolved": "12%"}, "Young's modulus": {"bar": "missed, with an error in a change of 21% (23% among films), against a bar of 11% and 64% for predicting no change", "least_change_taken_as_resolved": "26%"}, "refractive index": {"bar": "missed, with an error in a change of 4.1% among films, against a bar of 3.5% and 19% for predicting no change", "least_change_taken_as_resolved": "7%"}, "dielectric constant κ": {"bar": "missed, with an error in a change of 37% (45% among films), against a bar of 15% and 90% for predicting no change", "least_change_taken_as_resolved": "57%"}, "Tauc gap": {"bar": "missed, with an error in a change of 23%, against a bar of 9% and 39% for predicting no change", "least_change_taken_as_resolved": "26%"}, "mean bond length": {"bar": "missed, with an error in a change of 2.7% among films, against a bar of 2% and 22% for predicting no change", "least_change_taken_as_resolved": "4%"}, "mean coordination number": {"bar": "missed, with an error in a change of 13% (15% among films), against a bar of 10% and 69% for predicting no change", "least_change_taken_as_resolved": "17%"}}}, "atoms_in_the_cell": {"Hf": 21, "O": 63, "Y": 14}, "density_g_per_cm3": 7.465, "mean_coordination": 6.114, "mean_bond_length_angstrom": 2.182, "formation_energy_ev_per_atom": -3.784, "static_dielectric_constant": 18.855, "refractive_index": 2.008, "tauc_gap_ev": 5.665, "electronic_dielectric_constant": 3.918, "hse06_gap_between_levels_at_gamma_ev": 5.53, "failures": ["It gave no elastic constants. They came out unstable, which this method's noise can cause."], "structure_from_the_learned_potential": {"cubic_cell_side_angstrom": 11.046, "positions_angstrom": {"Hf": [[6.842, 10.973, 4.783], [10.502, 8.018, 2.605], [0.108, 9.808, 8.653], [2.913, 5.46, 6.046], [4.006, 6.735, 0.277], [0.479, 6.397, 10.469], [1.277, 2.875, 0.822], [1.352, 1.744, 8.842], [6.883, 7.2, 2.454], [2.065, 8.858, 4.397], [4.979, 2.901, 5.506], [4.599, 4.264, 2.452], [8.662, 6.754, 8.458], [6.127, 8.51, 9.028], [3.366, 1.012, 2.71], [6.899, 4.683, 10.988], [9.596, 4.577, 1.847], [6.744, 0.375, 7.986], [10.891, 4.949, 6.927], [4.856, 9.593, 1.882], [2.57, 7.647, 8.386]], "O": [[6.779, 6.397, 4.255], [10.423, 5.965, 3.123], [10.77, 2.865, 2.189], [0.044, 2.232, 10.434], [10.067, 10.364, 10.231], [4.044, 8.834, 9.02], [3.481, 8.575, 0.745], [5.394, 3.947, 9.792], [5.855, 1.153, 6.078], [3.792, 3.865, 6.874], [3.671, 9.451, 5.486], [1.722, 9.153, 7.37], [6.367, 8.732, 0.96], [3.397, 1.796, 4.555], [3.128, 5.519, 1.646], [8.447, 3.789, 3.224], [4.976, 0.939, 8.714], [2.464, 1.256, 7.239], [5.79, 3.143, 1.098], [8.207, 10.774, 6.44], [8.519, 8.378, 2.554], [3.167, 2.918, 1.897], [4.13, 6.71, 7.125], [10.983, 8.797, 4.588], [2.534, 2.709, 10.212], [5.81, 3.12, 3.706], [0.058, 1.131, 4.885], [9.569, 3.666, 6.105], [10.804, 0.635, 7.964], [0.512, 4.856, 0.782], [8.501, 0.581, 1.185], [5.093, 8.112, 3.19], [10.391, 7.454, 0.618], [10.803, 9.887, 1.867], [2.688, 7.012, 4.733], [1.489, 7.802, 2.629], [3.735, 4.623, 4.282], [1.756, 10.926, 9.647], [4.168, 0.332, 0.931], [7.675, 5.14, 9.162], [0.668, 3.248, 7.609], [8.396, 3.367, 0.438], [8.134, 1.743, 8.358], [1.139, 4.628, 5.268], [5.803, 9.643, 7.279], [10.439, 5.743, 8.932], [1.5, 0.981, 1.736], [2.533, 6.255, 10.032], [5.417, 6.7, 9.887], [7.08, 10.29, 9.615], [5.597, 5.779, 1.387], [2.828, 10.098, 2.937], [8.321, 0.954, 4.011], [7.153, 9.039, 4.813], [6.412, 4.084, 6.313], [1.507, 6.187, 7.337], [9.773, 8.563, 7.851], [9.31, 6.323, 6.399], [5.525, 0.144, 3.164], [1.081, 8.284, 9.796], [7.96, 7.876, 9.888], [6.874, 7.243, 7.493], [8.076, 5.871, 1.276]], "Y": [[9.106, 8.646, 5.811], [3.641, 10.518, 7.481], [10.37, 0.768, 2.854], [1.641, 9.96, 0.623], [1.635, 5.698, 3.186], [8.545, 9.389, 0.391], [9.498, 1.521, 6.451], [4.556, 2.062, 10.493], [5.623, 5.17, 8.075], [1.594, 2.377, 5.645], [7.331, 2.127, 2.292], [9.138, 1.417, 10.265], [5.367, 7.961, 5.487], [8.023, 4.822, 5.09]]}}, "structure_relaxed_by_dft": {"cubic_cell_side_angstrom": 11.01, "positions_angstrom": {"Hf": [[6.773, 10.957, 4.748], [10.482, 7.984, 2.629], [0.118, 9.769, 8.567], [2.906, 5.435, 6.046], [3.998, 6.711, 0.277], [0.49, 6.368, 10.416], [1.289, 2.871, 0.82], [1.343, 1.754, 8.802], [6.845, 7.194, 2.456], [2.045, 8.847, 4.454], [4.943, 2.904, 5.49], [4.602, 4.245, 2.448], [8.632, 6.738, 8.419], [6.135, 8.499, 9.062], [3.35, 0.991, 2.703], [6.88, 4.7, 10.95], [9.577, 4.57, 1.813], [6.72, 0.374, 7.956], [10.846, 4.938, 6.902], [4.794, 9.55, 1.854], [2.57, 7.615, 8.345]], "O": [[6.757, 6.378, 4.254], [10.39, 5.94, 3.123], [10.784, 2.891, 2.229], [0.05, 2.188, 10.419], [10.155, 10.302, 10.234], [4.041, 8.766, 9.044], [3.409, 8.53, 0.746], [5.348, 3.963, 9.783], [5.788, 1.142, 6.067], [3.791, 3.853, 6.885], [3.692, 9.466, 5.487], [1.717, 9.103, 7.277], [6.325, 8.701, 0.928], [3.364, 1.819, 4.524], [3.121, 5.496, 1.642], [8.427, 3.771, 3.182], [4.959, 0.945, 8.714], [2.447, 1.268, 7.186], [5.789, 3.148, 1.093], [8.131, 10.727, 6.407], [8.494, 8.355, 2.577], [3.177, 2.896, 1.871], [4.121, 6.683, 7.133], [10.911, 8.768, 4.599], [2.521, 2.718, 10.161], [5.815, 3.107, 3.697], [0.063, 1.063, 4.869], [9.569, 3.635, 6.036], [10.727, 0.649, 7.954], [0.526, 4.837, 0.763], [8.514, 0.575, 1.17], [5.052, 8.075, 3.165], [10.401, 7.417, 0.633], [10.754, 9.843, 1.855], [2.723, 7.014, 4.773], [1.491, 7.774, 2.701], [3.736, 4.6, 4.287], [1.812, 10.873, 9.513], [4.105, 0.303, 0.898], [7.659, 5.117, 9.124], [0.662, 3.25, 7.587], [8.396, 3.367, 0.413], [8.097, 1.766, 8.291], [1.135, 4.629, 5.248], [5.774, 9.607, 7.32], [10.393, 5.71, 8.9], [1.48, 0.972, 1.712], [2.537, 6.234, 9.994], [5.47, 6.663, 9.908], [7.124, 10.301, 9.609], [5.58, 5.768, 1.409], [2.797, 10.064, 2.967], [8.284, 0.961, 4.005], [7.061, 9.026, 4.772], [6.399, 4.059, 6.292], [1.497, 6.154, 7.331], [9.72, 8.55, 7.794], [9.264, 6.29, 6.37], [5.474, 0.163, 3.122], [1.065, 8.248, 9.712], [7.979, 7.864, 9.87], [6.849, 7.242, 7.49], [8.052, 5.875, 1.27]], "Y": [[9.005, 8.582, 5.76], [3.62, 10.507, 7.518], [10.35, 0.767, 2.824], [1.588, 9.95, 0.553], [1.635, 5.671, 3.199], [8.585, 9.356, 0.419], [9.437, 1.497, 6.388], [4.529, 2.07, 10.481], [5.619, 5.147, 8.048], [1.554, 2.373, 5.604], [7.327, 2.118, 2.259], [9.12, 1.373, 10.18], [5.308, 7.93, 5.485], [8.0, 4.78, 5.05]]}}, "run_times": ["melt and quench on the learned potential PET-MAD-S 1.6 (with VASP's single points, to correct its pressure), 6 runs (98 atoms): 9,287 to 13,028 s each on 4 vCPUs (AMD EPYC).", "r²SCAN+rVV10 relaxation in VASP, 6 runs (98 atoms): 363 to 1,886 s each on 16 vCPUs (AMD EPYC).", "r²SCAN response to a field in VASP, 4 runs (98 atoms): 1,903 to 3,560 s each on 16 vCPUs (AMD EPYC).", "r²SCAN+rVV10 force constants in VASP, 4 runs (98 atoms): 875 to 1,167 s each on 16 vCPUs (AMD EPYC).", "r²SCAN+rVV10 elastic constants in VASP, 4 runs (98 atoms): 1,162 to 1,519 s each on 16 vCPUs (AMD EPYC).", "HSE06 levels in VASP, 4 runs (98 atoms): 261 to 388 s each on 16 vCPUs (AMD EPYC).", "r²SCAN optical spectrum in VASP, 4 runs (98 atoms): 696 to 901 s each on 16 vCPUs (AMD EPYC, Intel Xeon).", "r²SCAN+rVV10 elastic constants in VASP, with no result, 2 runs: 1,074 to 1,345 s each on 16 vCPUs (AMD EPYC)."]}